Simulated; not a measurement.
{"formula": "BaSrAl4O8", "space_group": "Imm2", "property": "large polarons", "method": {"name": "r²SCAN, by Fröhlich's model and Feynman's solution of it, from the band masses, the Born charges and the vibrations at Γ", "program": "dft", "known_error": "In our tests on six simple semiconductors and halides, the electrons' coupling lay within 20% of the value that follows from measurements in five (listed by Devreese, arXiv:cond-mat/0004497) and was half of it in CuCl (whose measured phonon we took from memory), and holes, edges of d or f bands and compounds of Pb, Bi or Po weren't tested."}, "notes": ["Masses are in electron masses, at the polar phonons' energy from each band edge, and α is the Fröhlich coupling. The model leaves out short-range forces, which can trap a carrier whatever its α.", "Here k is in the reciprocal vectors of the cell that is given.", "The remaining notes are on the crystal's structure and ground state.", "The gap in r²SCAN is typically 20 to 30% too narrow, by our tests."], "caution": "Some of these results are doubtful; see the notes after them.", "values": {"electron_frohlich_coupling": 2.91, "electron_polaron_binding_meV": 146, "electron_polaron_mass_m_e": 0.78, "hole_frohlich_coupling": 11.3, "hole_polaron_binding_meV": null, "hole_polaron_mass_m_e": null, "mean_longitudinal_polar_phonon_meV": 48}, "structure": {"cell": {"a": 8.35, "b": 9.113, "c": 5.086}, "sites": [["Ba", "2a", 0, 0, 0], ["Sr", "2b", 0, 0.5, 0.45], ["Al", "8e", 0.203, 0.3329, 0.9679], ["O", "4c", 0.2134, 0, 0.5761], ["O", "4d", 0, 0.3289, 0.052], ["O", "8e", 0.217, 0.3227, 0.623]], "relaxed_in": "r²SCAN", "starting_structure": "a calculated one, made by putting other elements into a structure from the Materials Project or the Crystallography Open Database and relaxing it with the learned potential PET-OMat"}, "ground_state": {"method": "r²SCAN", "program": "dft", "energy_above_hull_meV_per_atom": 0, "magnetic_order": "none"}, "notes_on_the_results": {"notes": ["ε∞ is 2.87 and ε₀ is 9.81, and 1/ε∞ − 1/ε₀, as a mean over directions, is 0.246. The longitudinal polar modes that screen most lie between 21 and 116 meV. One mean stands for them only roughly.", "Electrons, at Γ: the conductivity mass is 0.43, and α uses ⟨√m⟩² = 0.43. Summed over the polar modes, α is 2.91, and with a mean phonon of 48 meV the length √(ħ/2mω) is 13.6 Å. The polaron is bound by 146 meV, and its mass is 0.78.", "Holes, at the zone-boundary point k = (0, 0.5, 0.5): the conductivity mass is 4.8, and α uses ⟨√m⟩² = 6.5. Summed over the polar modes, α is 11.30, and with a mean phonon of 49 meV the length √(ħ/2mω) is 3.5 Å. The polaron is bound by 796 meV, and its mass is 2800. With the band's anisotropy, the coupling is taken to add to the polaron's mass as α = 14.03 would in a round band. By direction and band, the masses run from about 2.3 to 24 or more, so one mass stands for them only roughly. The polaron's binding and mass count as no value, since so strongly coupled a carrier may well trap itself and hop, which a large polaron's model doesn't describe. Another valley at a point near k = (0, 1, 0.01), 0.07 eV further from the gap, is left out."]}, "run_times": {"this_property": ["r²SCAN DFPT Γ-point phonons, permittivity and Born charges with their ground state (14 atoms, 45 k-points, further k-points of its own for the field's response): 22 s on 16 vCPUs (AMD EPYC).", "r²SCAN single point with band energies, 4 runs (14 atoms, 45 k-points): from 10 s (bands at 4 k-points) to 23 s (bands at 56 k-points) on 4 vCPUs (AMD EPYC), summing to 53 s.", "r²SCAN single point with band energies (14 atoms, 45 k-points, bands at 105 k-points): 13 s on 16 vCPUs (AMD EPYC).", "Together these used 13 vCPU-minutes."]}}